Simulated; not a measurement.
{"material": "amorphous SiO₂/largely crystalline HfO₂ with an oxide layer of 75% Lu and 25% Ba", "family": "dipole layers between amorphous silica and largely crystalline hafnia", "design": {"dopant": "Lu", "codopant": "Ba", "share": 25}, "added_cations_1e14_per_cm2": {"Ba": 1.81, "Lu": 5.44}, "method": "Learned potentials made this structure. NEP89 quenched the two films, and PET-MAD relaxed them, and then, with every mass set to 25 u, melted the middle of the stack at 5000 K, held it at 3200 K for 4.5 ps, cooled it to 1400 K in 9 ps and then to 100 K, and relaxed it. r²SCAN at 500 eV (PAW, Γ point, dipole correction) then relaxed it for up to 12 steps, towards 0.12 eV/Å. Atoms tagged 0 stayed where the potentials put them, and those tagged 2 moved as one body. The undoped stacks' and crystalline oxides' values were calculated beforehand in the DFT code, with the same PAW files. A threshold shift is the vacuum step of a blank, which is the same stack with a layer of HfO₂, less this stack's.", "check_against_measurements": "This method missed its check: for six elements, differences between mean shifts were 0.32 V off, where 0.25 was allowed and predicting no change gives 0.44. That supports a large change's direction, and not its size. The other quantities are unchecked. No measured shift was compared for Ba. No measured shift was compared for Lu.", "limits": "There is no silicon channel, gate metal or fixed charge, and the layer was put at the interface by hand. The potentials have no explicit long-range electrostatics. PET-MAD's energies favour large dipoles more than r²SCAN's do, so it probably exaggerates differences between layers. The slab's free faces can set its gap. The melt's height is fixed by an assumed volume for each oxide, which the added thickness mostly repeats.", "note": "This is one small glass. Its step scatters from glass to glass by 0.6 to 1.2 V, depending on the layer, so only the mean of many is a prediction. A state's shares are as the DFT code divides it among the atoms, and another division would give other shares.", "zero_of_the_shifts": "The blank only adds HfO₂ to HfO₂, which should shift nothing, yet its vacuum step lies 0.26 ± 0.05 V from that of the stack with no layer, for an unknown cause. So the zero of these shifts is unsure by about that much, and those from the blank were mostly more negative than the measured ones.", "threshold_shift_of_all_cells_V": {"mean": -0.548, "standard_error": 0.073, "cells": 128, "mean_from_the_stack_with_no_layer": -0.284}, "r2SCAN": {"vacuum_step_hafnia_less_silica_eV": -2.251, "slab_gap_eV": 3.707, "highest_filled_state_shares": {"O": 0.95, "Si": 0.04, "Hf": 0.0, "Ba": 0.01, "Lu": 0.0}, "lowest_empty_state_shares": {"O": 0.41, "Si": 0.0, "Hf": 0.58, "Ba": 0.0, "Lu": 0.0}, "threshold_shift_V": 1.503, "largest_force_left_eV_per_angstrom": 0.038, "dopants": {"Ba": {"effective_coordination_number": 4.56, "oxygen_bond_angstrom": 2.659, "share_of_its_oxygens_on_Si": 0.64, "share_of_its_oxygens_on_Hf": 0.55}, "Lu": {"effective_coordination_number": 4.66, "oxygen_bond_angstrom": 2.186, "share_of_its_oxygens_on_Si": 0.6, "share_of_its_oxygens_on_Hf": 0.52}}, "Si_O_Si_bridges": 41, "oxygens_on_one_Si": 15, "O_O_bonds": 0}, "structure_from_the_learned_potentials": {"cell_angstrom": [10.5, 10.5, 29.0], "elements": "O Si Si O Si Si O O O O O O O O Si Si O Si O O Si O Si O O O O O O O O O Si Si Si Si O Si O O O O O O O O O Si Si Si O O Si O Si Si Si O O Si O Si O O O O O O O O Si O O O O Hf O Hf Hf O O Hf O O Hf O O O O O O O O O Hf O O O O Hf Hf O Hf Hf Hf O O Hf O Hf O O Hf Hf Hf O Hf O Hf Hf O Hf O O O O O O O O O O O O Hf O O Hf O O Hf Hf O O O O O O O O O O Ba O Lu Lu O Lu Lu Ba Lu O Lu", "tags": "0011110101001001111010101000011110000011100111111000010001011110000010012121122121112112222211121212122112222122222112121111111221211112222112121111111111111111111", "positions_angstrom": [[3.792, 8.636, 7.598], [7.759, 6.128, 5.865], [9.555, 1.196, 9.385], [4.879, 9.969, 12.26], [0.142, 8.671, 8.909], [1.199, 8.36, 11.643], [2.529, 9.743, 5.669], [4.184, 4.976, 9.754], [0.84, 8.974, 7.472], [9.678, 7.37, 8.896], [9.82, 1.981, 8.001], [0.315, 0.647, 5.981], [1.321, 8.463, 10.024], [5.934, 2.507, 5.575], [5.158, 8.145, 8.34], [5.185, 0.621, 13.393], [9.809, 5.28, 12.286], [3.211, 1.182, 9.006], [9.617, 1.601, 19.002], [5.305, 6.587, 7.957], [1.525, 10.199, 13.905], [7.894, 6.068, 7.476], [6.891, 6.968, 12.766], [7.062, 10.428, 5.529], [8.226, 3.271, 11.778], [6.581, 5.103, 5.417], [7.075, 1.338, 7.727], [5.059, 8.904, 5.292], [7.426, 7.683, 5.456], [4.918, 8.351, 9.94], [1.764, 7.003, 12.385], [3.834, 4.02, 11.971], [8.524, 4.842, 11.394], [0.003, 4.905, 6.004], [1.467, 10.311, 6.754], [2.9, 5.617, 5.798], [6.392, 8.9, 7.597], [5.436, 4.038, 5.882], [8.004, 6.8, 13.988], [9.545, 9.113, 17.982], [8.036, 1.296, 9.96], [0.161, 3.307, 5.851], [8.515, 2.015, 5.678], [7.215, 5.715, 11.722], [3.368, 10.497, 10.127], [0.151, 1.51, 10.464], [3.014, 2.58, 9.893], [8.034, 2.086, 12.867], [6.191, 1.448, 9.135], [7.073, 1.446, 6.108], [10.377, 5.223, 7.603], [4.625, 1.343, 8.306], [3.629, 8.592, 5.962], [8.852, 4.986, 9.782], [6.535, 8.962, 5.958], [9.963, 1.967, 6.381], [4.356, 5.309, 8.222], [1.136, 1.306, 13.842], [9.2, 5.596, 5.283], [4.277, 3.517, 10.504], [6.07, 0.064, 10.06], [4.751, 9.824, 10.656], [9.64, 9.941, 9.279], [1.372, 5.433, 5.33], [4.016, 4.548, 5.211], [2.956, 5.472, 7.424], [5.168, 4.098, 7.498], [2.117, 0.875, 7.828], [1.914, 9.592, 12.457], [3.246, 7.139, 5.39], [9.157, 5.873, 8.456], [3.959, 1.625, 13.517], [4.182, 7.435, 23.789], [0.734, 9.434, 20.027], [0.684, 10.249, 23.744], [4.035, 2.59, 18.458], [7.308, 2.476, 16.608], [0.684, 3.629, 22.254], [4.184, 8.881, 22.267], [0.152, 9.57, 14.533], [5.936, 5.044, 21.772], [2.44, 5.347, 19.536], [7.627, 9.099, 20.162], [3.219, 7.003, 15.258], [4.183, 3.628, 22.256], [6.504, 1.554, 13.034], [7.776, 3.796, 20.199], [5.936, 10.294, 21.782], [0.683, 4.995, 23.729], [7.682, 10.248, 23.743], [7.686, 4.996, 23.729], [2.434, 5.043, 21.773], [0.48, 6.486, 19.678], [7.624, 6.175, 19.225], [6.45, 0.611, 16.439], [7.681, 2.191, 23.785], [5.871, 3.661, 18.425], [7.681, 7.436, 23.788], [4.433, 1.795, 16.661], [5.933, 6.291, 23.359], [9.236, 10.169, 19.514], [4.182, 2.189, 23.787], [0.684, 8.883, 22.269], [9.725, 0.93, 14.937], [0.606, 2.731, 18.208], [2.434, 2.514, 21.972], [9.434, 7.768, 21.977], [7.684, 8.882, 22.268], [9.432, 10.295, 21.787], [5.907, 5.232, 19.705], [5.933, 7.768, 21.976], [2.433, 10.295, 21.785], [9.433, 6.29, 23.359], [9.432, 1.047, 23.368], [2.433, 6.29, 23.359], [2.169, 6.483, 17.828], [7.806, 2.665, 18.492], [0.684, 2.191, 23.784], [5.856, 9.874, 19.508], [5.933, 1.044, 23.366], [10.083, 8.46, 11.92], [9.365, 5.303, 19.716], [8.918, 0.706, 12.785], [2.133, 1.572, 18.818], [2.405, 3.954, 17.759], [7.176, 8.354, 12.0], [3.948, 3.828, 20.128], [9.433, 2.516, 21.973], [4.188, 10.247, 23.741], [4.27, 6.248, 19.453], [4.185, 4.994, 23.729], [4.501, 0.945, 19.502], [4.16, 8.997, 20.17], [0.72, 3.906, 20.008], [2.661, 10.293, 19.63], [9.434, 5.043, 21.772], [5.932, 2.515, 21.973], [7.682, 3.63, 22.254], [2.434, 7.769, 21.977], [2.682, 10.181, 15.038], [2.077, 5.604, 16.038], [2.433, 1.046, 23.367], [5.546, 9.542, 17.51], [0.684, 7.435, 23.788], [8.747, 2.649, 14.238], [5.455, 10.338, 14.83], [5.683, 2.735, 10.132], [0.375, 2.014, 16.334], [2.544, 9.309, 17.888], [5.388, 6.71, 13.292], [8.193, 0.067, 15.773], [9.386, 4.08, 18.027], [1.145, 3.116, 11.89], [7.209, 0.745, 18.678], [3.853, 8.899, 16.164], [10.061, 7.002, 13.552], [2.729, 4.253, 14.684], [2.841, 2.084, 15.148], [0.806, 8.087, 18.264], [8.294, 4.757, 15.598], [8.379, 9.815, 11.247], [0.278, 6.052, 15.405], [3.558, 5.826, 13.161]]}, "structure_after_r2SCAN": {"cell_angstrom": [10.5, 10.5, 29.0], "elements": "O Si Si O Si Si O O O O O O O O Si Si O Si O O Si O Si O O O O O O O O O Si Si Si Si O Si O O O O O O O O O Si Si Si O O Si O Si Si Si O O Si O Si O O O O O O O O Si O O O O Hf O Hf Hf O O Hf O O Hf O O O O O O O O O Hf O O O O Hf Hf O Hf Hf Hf O O Hf O Hf O O Hf Hf Hf O Hf O Hf Hf O Hf O O O O O O O O O O O O Hf O O Hf O O Hf Hf O O O O O O O O O O Ba O Lu Lu O Lu Lu Ba Lu O Lu", "tags": "0011110101001001111010101000011110000011100111111000010001011110000010012121122121112112222211121212122112222122222112121111111221211112222112121111111111111111111", "positions_angstrom": [[3.792, 8.636, 7.598], [7.759, 6.128, 5.865], [9.502, 1.195, 9.372], [4.684, 9.931, 12.19], [0.09, 8.677, 8.866], [1.014, 8.252, 11.55], [2.529, 9.743, 5.669], [4.167, 4.973, 9.752], [0.84, 8.974, 7.472], [9.618, 7.389, 8.865], [9.82, 1.981, 8.001], [0.315, 0.647, 5.981], [1.264, 8.41, 9.964], [5.934, 2.507, 5.575], [5.158, 8.145, 8.34], [4.849, 0.643, 13.258], [9.552, 5.252, 12.389], [3.201, 1.197, 8.983], [9.06, 1.504, 18.75], [5.305, 6.587, 7.957], [1.161, 10.121, 13.758], [7.894, 6.068, 7.476], [6.649, 6.964, 12.653], [7.062, 10.428, 5.529], [7.997, 3.265, 11.696], [6.581, 5.103, 5.417], [7.075, 1.338, 7.727], [5.059, 8.904, 5.292], [7.426, 7.683, 5.456], [4.879, 8.327, 9.926], [1.549, 6.892, 12.286], [3.758, 4.004, 11.957], [8.356, 4.837, 11.377], [0.003, 4.905, 6.004], [1.467, 10.311, 6.754], [2.9, 5.617, 5.798], [6.392, 8.9, 7.597], [5.436, 4.038, 5.882], [7.711, 6.85, 13.918], [8.935, 9.008, 17.761], [7.964, 1.301, 9.918], [0.161, 3.307, 5.851], [8.515, 2.015, 5.678], [7.021, 5.699, 11.645], [3.306, 10.48, 10.062], [0.058, 1.507, 10.487], [2.981, 2.586, 9.866], [7.702, 2.054, 12.724], [6.179, 1.453, 9.13], [7.073, 1.446, 6.108], [10.377, 5.223, 7.603], [4.625, 1.343, 8.306], [3.629, 8.592, 5.962], [8.834, 5.012, 9.802], [6.535, 8.962, 5.958], [9.963, 1.967, 6.381], [4.356, 5.309, 8.222], [0.73, 1.205, 13.67], [9.2, 5.596, 5.283], [4.238, 3.515, 10.496], [6.019, 0.049, 10.056], [4.672, 9.801, 10.593], [9.592, 9.954, 9.214], [1.372, 5.433, 5.33], [4.016, 4.548, 5.211], [2.956, 5.472, 7.424], [5.168, 4.098, 7.498], [2.117, 0.875, 7.828], [1.691, 9.485, 12.384], [3.246, 7.139, 5.39], [9.157, 5.873, 8.456], [3.57, 1.587, 13.348], [3.576, 7.365, 23.57], [0.138, 9.33, 19.788], [0.078, 10.179, 23.525], [3.47, 2.506, 18.275], [6.761, 2.418, 16.397], [0.078, 3.559, 22.035], [3.578, 8.811, 22.048], [-0.206, 9.424, 14.353], [5.33, 4.974, 21.553], [1.895, 5.286, 19.345], [7.04, 9.028, 19.956], [2.888, 6.888, 15.143], [3.577, 3.558, 22.037], [6.143, 1.619, 12.916], [7.182, 3.72, 19.988], [5.33, 10.224, 21.563], [0.077, 4.925, 23.51], [7.075, 10.179, 23.524], [7.08, 4.926, 23.51], [1.828, 4.973, 21.554], [-0.106, 6.406, 19.394], [7.056, 6.1, 19.03], [6.039, 0.518, 16.285], [7.075, 2.121, 23.566], [5.297, 3.581, 18.218], [7.075, 7.366, 23.568], [3.918, 1.706, 16.518], [5.326, 6.221, 23.14], [8.656, 10.075, 19.284], [3.575, 2.119, 23.568], [0.078, 8.813, 22.05], [9.326, 0.84, 14.758], [0.046, 2.658, 18.013], [1.828, 2.444, 21.753], [8.828, 7.698, 21.758], [7.077, 8.812, 22.049], [8.826, 10.225, 21.568], [5.352, 5.144, 19.493], [5.326, 7.698, 21.757], [1.827, 10.225, 21.566], [8.826, 6.22, 23.14], [8.826, 0.978, 23.149], [1.827, 6.221, 23.14], [1.751, 6.463, 17.679], [7.244, 2.609, 18.27], [0.077, 2.121, 23.565], [5.272, 9.811, 19.315], [5.327, 0.974, 23.147], [9.892, 8.375, 11.76], [8.797, 5.222, 19.496], [8.522, 0.628, 12.676], [1.557, 1.514, 18.662], [1.863, 3.907, 17.582], [6.962, 8.33, 11.878], [3.374, 3.755, 19.933], [8.826, 2.446, 21.754], [3.581, 10.177, 23.522], [3.724, 6.174, 19.317], [3.578, 4.925, 23.51], [3.912, 0.86, 19.307], [3.568, 8.926, 19.955], [0.117, 3.837, 19.816], [2.062, 10.21, 19.408], [8.828, 4.973, 21.552], [5.325, 2.446, 21.754], [7.076, 3.56, 22.036], [1.828, 7.699, 21.758], [2.276, 10.149, 14.929], [1.677, 5.528, 15.92], [1.827, 0.976, 23.148], [5.056, 9.436, 17.331], [0.077, 7.365, 23.569], [8.383, 2.561, 14.133], [5.067, 10.347, 14.683], [5.643, 2.73, 10.135], [-0.062, 1.942, 16.145], [1.963, 9.25, 17.665], [5.147, 6.7, 13.172], [7.8, 0.015, 15.648], [8.822, 4.003, 17.805], [1.04, 3.2, 11.788], [6.646, 0.692, 18.503], [3.388, 8.819, 16.046], [9.757, 7.105, 13.541], [2.282, 4.184, 14.53], [2.422, 2.016, 14.98], [0.225, 7.985, 17.953], [7.865, 4.703, 15.341], [8.189, 9.744, 11.078], [-0.106, 6.15, 15.428], [3.312, 5.799, 13.098]]}, "run_times": ["melt and quench of 2 cells with the learned potential PET-MAD, 64 runs (163 atoms): 1,997 to 6,034 s each on 4 vCPUs (AMD EPYC, Intel Xeon).", "r²SCAN relaxation, 128 runs (163 atoms): 150 to 2,032 s each on 16 vCPUs (AMD EPYC, Intel Xeon).", "HSE06 single point, 4 runs (163 atoms): 460 to 1,134 s each on 16 vCPUs (AMD EPYC, Intel Xeon)."]}